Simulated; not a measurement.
{"formula": "Sr4Cu3Mn2O4S4", "space_group": "Ibam", "property": "phonon spectrum", "method": {"name": "harmonic phonons by finite displacements in r²SCAN", "program": "Our DFT code for the forces and phonopy 4.13 for the interpolation, with our own scripts for the force constants and sums", "known_error": "In our tests of r²SCAN, 11 of 136 crystals with a measured structure had an imaginary mode, and in 7 crystals whose lowest mode was at 20i to 73i cm⁻¹, VASP's lay within 9 cm⁻¹ of it."}, "notes": ["The force constants are from frozen waves at 5 distinct wavevectors, on a superlattice that is at least 11 Å across.", "The k-mesh stands for a supercell 41 Å across, and not the 48 or more that we aim at in a metal, to keep within our limits on one calculation's memory and time.", "The electrons are smeared by 0.15 eV, which weakens any anomaly that comes from the Fermi surface.", "The zone's boundary is listed only where a wave doubles the cell.", "The k-points can move a metal's low modes far: in our tests a denser mesh raised one by half in one metal, and made a large imaginary one real in another.", "The dispersion's lines are in the reciprocal axes of the conventional cell, and run from Γ up to the wave that doubles the primitive cell. A point with * is interpolated, which is least sure for the lowest branches, and can make a real mode imaginary. Only the lowest and the highest modes are listed, and … stands for the rest.", "A negative frequency is an imaginary one.", "Wavevectors q are in the reciprocal axes of the conventional cell.", "The remaining notes are on the crystal's structure and ground state.", "r²SCAN can give a metal moments that are too large, or that the real one lacks, and can choose the wrong order."], "caution": "Some of these results are doubtful; see the notes after them.", "structure": {"cell": {"a": 5.643, "b": 11.289, "c": 17.221}, "sites": [["Sr", "16k", 0.2435, 0.3763, 0.0999], ["Cu", "4a", 0, 0, 0.25], ["Cu", "8g", 0, 0.2553, 0.25], ["Mn", "8j", 0.2453, 0.1259, 0], ["O", "4c", 0, 0, 0], ["O", "4d", 0.5, 0, 0], ["O", "8j", 0.007, 0.7503, 0], ["S", "16k", 0.2419, 0.1271, 0.1718]], "relaxed_in": "r²SCAN", "starting_structure": "a calculated one from the Materials Project"}, "values": {"has_imaginary_modes": true, "most_imaginary_frequency_cm-1": -97, "most_imaginary_at": "q = (0, 0, 1)", "highest_frequency_cm-1": 527, "optical_frequencies_at_gamma_cm-1": [-96, 52, 59, 67, 75, 76, 80, 83, 85, 86, 87, 90, 90, 92, 92, 92, 96, 98, 102, 103, 106, 107, 107, 112, 112, 121, 124, 125, 128, 131, 133, 135, 136, 142, 142, 142, 142, 147, 150, 155, 157, 158, 164, 165, 167, 173, 176, 178, 181, 190, 190, 191, 194, 202, 203, 204, 219, 226, 227, 229, 229, 233, 233, 236, 243, 243, 245, 251, 251, 256, 263, 264, 266, 271, 274, 274, 275, 281, 288, 290, 316, 321, 323, 328, 336, 338, 341, 346, 359, 389, 418, 423, 429, 439, 443, 450, 465, 525, 526], "frequencies_at_zone_boundary_cm-1": {"q = (0, 0, 1)": [-97, 56, 56, 57, 57, 59, 68, 72, 72, 74, 76, 76, 78, 78, 86, 87, 88, 89, 89, 90, 96, 100, 102, 106, 110, 111, 111, 114, 125, 126, 129, 130, 134, 135, 137, 140, 140, 140, 141, 143, 144, 151, 155, 155, 162, 164, 169, 169, 173, 178, 179, 185, 189, 190, 194, 199, 209, 213, 219, 220, 222, 224, 229, 230, 230, 240, 243, 244, 244, 245, 250, 252, 252, 253, 256, 256, 268, 275, 276, 277, 284, 287, 292, 316, 317, 321, 326, 336, 338, 341, 346, 389, 417, 419, 426, 429, 439, 443, 450, 465, 525, 526], "q = (0, 1/2, 1/2)": [40, 40, 55, 55, 68, 68, 74, 74, 75, 75, 81, 81, 87, 87, 88, 88, 90, 90, 99, 99, 104, 104, 108, 108, 113, 113, 119, 119, 122, 122, 127, 127, 133, 133, 138, 138, 141, 141, 149, 149, 152, 152, 157, 157, 160, 160, 164, 164, 183, 183, 191, 191, 195, 195, 198, 198, 203, 203, 215, 215, 217, 217, 224, 224, 235, 235, 242, 242, 248, 248, 252, 252, 260, 260, 267, 267, 270, 270, 281, 281, 286, 286, 294, 294, 320, 320, 334, 334, 342, 342, 361, 361, 381, 381, 417, 417, 445, 445, 495, 495, 517, 517], "q = (1/2, 1/2, 0)": [54, 59, 61, 67, 67, 73, 73, 75, 77, 79, 80, 80, 83, 84, 88, 89, 90, 92, 97, 98, 103, 108, 115, 115, 115, 119, 121, 121, 122, 123, 125, 126, 131, 131, 146, 147, 150, 151, 155, 157, 159, 159, 165, 168, 170, 173, 175, 177, 178, 178, 190, 197, 197, 206, 210, 211, 215, 215, 219, 222, 225, 225, 225, 229, 235, 238, 243, 247, 252, 255, 256, 260, 262, 262, 264, 278, 281, 281, 282, 283, 287, 289, 313, 316, 320, 321, 328, 328, 337, 337, 396, 397, 417, 417, 426, 426, 429, 429, 489, 489, 511, 511], "q = (1/2, 0, 1/2)": [61, 61, 65, 65, 69, 69, 72, 72, 76, 76, 78, 78, 85, 85, 89, 89, 90, 90, 100, 100, 106, 106, 110, 110, 116, 116, 122, 122, 124, 124, 127, 127, 131, 131, 144, 144, 148, 148, 152, 152, 164, 164, 169, 169, 172, 172, 173, 173, 186, 186, 190, 190, 200, 200, 205, 205, 212, 212, 221, 221, 223, 223, 226, 226, 229, 229, 243, 243, 252, 252, 259, 259, 270, 270, 277, 277, 282, 282, 288, 288, 295, 295, 306, 306, 320, 320, 324, 324, 339, 339, 397, 397, 417, 417, 426, 426, 439, 439, 459, 459, 512, 512]}, "dispersion_cm-1": {"(ζ, 0, 0)": {"ζ = 0": [-96, 0, 0, 0, 52, 59, 67, 75, 76, 80, 83, 85, 86, 87, 90, 90, 92, "…", 443, 450, 465, 525, 526], "ζ = 1/2*": [58, 60, 63, 63, 69, 74, 74, 74, 76, 76, 77, 81, 82, 85, 87, 88, "…", 439, 439, 459, 459, 512, 512], "ζ = 1": [-97, 56, 56, 57, 57, 59, 68, 72, 72, 74, 76, 76, 77, 78, 86, 87, "…", 443, 450, 465, 525, 526]}, "(0, ζ, 0)": {"ζ = 0": [-96, 0, 0, 0, 52, 59, 67, 75, 76, 80, 83, 85, 86, 87, 90, 90, 92, "…", 443, 450, 465, 525, 526], "ζ = 1/2*": [40, 44, 48, 66, 67, 68, 69, 73, 74, 74, 78, 81, 84, 87, 88, "…", 445, 495, 495, 517, 517], "ζ = 1": [-97, 56, 56, 57, 57, 59, 68, 72, 72, 74, 76, 76, 77, 78, 86, 87, "…", 443, 450, 465, 525, 526]}, "(0, 0, ζ)": {"ζ = 0": [-96, 0, 0, 0, 52, 59, 67, 75, 76, 80, 83, 85, 86, 87, 90, 90, 92, "…", 443, 450, 465, 525, 526], "ζ = 1/2*": [-97, 31, 32, 44, 58, 63, 69, 70, 73, 74, 80, 80, 82, 84, 86, 87, "…", 443, 450, 465, 525, 526], "ζ = 3/4*": [-97, 45, 46, 58, 64, 65, 67, 67, 70, 73, 76, 78, 78, 80, 86, "…", 443, 450, 465, 525, 526], "ζ = 1": [-97, 56, 56, 57, 57, 59, 68, 72, 72, 74, 76, 76, 77, 78, 86, 87, "…", 443, 450, 465, 525, 526]}}, "density_of_states": {"bin_width_cm-1": 40, "percent_of_modes": [1, 10, 16, 16, 11, 12, 11, 6, 6, 2, 4, 3, 2, 1], "percent_imaginary": 0.1}, "mean_frequency_cm-1": null, "zero_point_energy_meV_per_atom": null, "vibrational_entropy_J_per_K_mol_atoms": null, "isochoric_heat_capacity_J_per_K_mol_atoms": null}, "ground_state": {"method": "r²SCAN", "program": "our DFT code", "energy_above_hull_meV_per_atom": 21, "magnetic_order": "antiferromagnetic", "kind_of_order_is_decided_in_this_method": false}, "notes_on_the_results": {"notes": ["The imaginary modes weren't calculated again with more k-points, although too few can make one where the bands are steep.", "There are imaginary modes at 2 of the 5 wavevectors that were calculated. The lowest calculated mode is 97i cm⁻¹ at the zone-boundary point q = (0, 0, 1). It has 82% of its kinetic energy on O and 15% on S. O moves furthest. So in r²SCAN the crystal would distort at 0 K, but that functional can invent such a mode in a magnetic metal. In our test it gave a stable ferromagnet (hcp Co) a mode of about 250i cm⁻¹ in two codes, where PBEsol has a real one at 266 cm⁻¹.", "The sums over the modes don't count as values, since they need every mode to be real. With every imaginary mode taken as a real one of the same size, the sums over the zone give a mean frequency of 208 cm⁻¹, a zero-point energy of 38.7 meV per atom, and at 298 K an entropy of 30.1 and a heat capacity of 22.5 J/(K·mol of atoms). The lowest gap in the spectrum runs from 495 to 502 cm⁻¹.", "The forces are those of its calculated antiferromagnetic order at 0 K.", "The remaining notes are on the crystal's structure and ground state.", "The magnetic order is undecided, since the lowest states are too close to rank with confidence."]}, "run_times": {"this_property": ["Our DFT code, r²SCAN single point, 52 runs (68 atoms, 48 k-points, spin-polarised): 4.5 to 18 min each on 16 vCPUs (AMD EPYC), summing to 6.6 h.", "Our DFT code, r²SCAN single point, 81 runs (136 atoms, 24 k-points, spin-polarised): 6.5 to 24 min each on 32 vCPUs, summing to 13 h.", "phonopy, phonon spectrum and thermal properties from given force constants (34 atoms): 3 s on 4 vCPUs (AMD EPYC).", "phonopy, phonon density of states from given force constants (34 atoms): 2 s on 4 vCPUs (AMD EPYC).", "phonopy, phonon dispersion from given force constants (34 atoms): 2 s on 4 vCPUs (AMD EPYC).", "Together these used 526 vCPU-hours."]}}